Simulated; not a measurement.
{"formula": "CaAl2Si2O8", "space_group": "P-1", "property": "point defect", "of": {"defect": "Al vacancy", "site": ["Al", "2i", 0.1114, 0.7278, 0.0475]}, "method": {"name": "r²SCAN supercell at one k-point, searched from several starting structures in PBEsol, corrected for its size, and set against HSE06's band edges", "program": "VASP 6.6.1, with our DFT code for the band edges and the permittivity, and pydefect 0.10.1 for the correction"}, "notes": ["Only the nearest neighbours are listed, so longer bonds may be left out.", "The remaining notes are on the crystal's structure and ground state.", "The gap in r²SCAN is typically 20 to 30% too narrow, by our tests."], "caution": "Some of these results are doubtful; see the notes after them.", "values": {"stable_charges": null, "transition_levels": null, "formation_energy_with_fermi_level_at_valence_band_top_eV": null, "formation_energy_with_fermi_level_in_mid_gap_eV": null}, "structure": {"cell": {"a": 8.149, "b": 8.765, "c": 9.474, "alpha": 89.68, "beta": 82.3, "gamma": 84.89}, "sites": [["Ca", "2i", 0.1892, 0.0816, 0.0767], ["Ca", "2i", 0.2677, 0.4224, 0.5], ["Al", "2i", 0.0238, 0.7778, 0.555], ["Al", "2i", 0.1114, 0.7278, 0.0475], ["Al", "2i", 0.3802, 0.4324, 0.8101], ["Al", "2i", 0.4997, 0.0598, 0.3112], ["Si", "2i", 0.0016, 0.4458, 0.2061], ["Si", "2i", 0.1064, 0.07, 0.706], ["Si", "2i", 0.4044, 0.7607, 0.4459], ["Si", "2i", 0.4762, 0.7462, 0.9544], ["O", "2i", 0.0066, 0.0651, 0.331], ["O", "2i", 0.0088, 0.7002, 0.8982], ["O", "2i", 0.026, 0.12, 0.8703], ["O", "2i", 0.0664, 0.3778, 0.3531], ["O", "2i", 0.089, 0.2071, 0.5901], ["O", "2i", 0.1337, 0.5592, 0.1377], ["O", "2i", 0.1828, 0.4658, 0.7539], ["O", "2i", 0.2282, 0.6983, 0.5108], ["O", "2i", 0.2924, 0.8255, 0.0217], ["O", "2i", 0.295, 0.0102, 0.7122], ["O", "2i", 0.3725, 0.9148, 0.3596], ["O", "2i", 0.3955, 0.2802, 0.9289], ["O", "2i", 0.4329, 0.1314, 0.1536], ["O", "2i", 0.4455, 0.5958, 0.8723], ["O", "2i", 0.4748, 0.2154, 0.4325], ["O", "2i", 0.4974, 0.3887, 0.6414]], "relaxed_in": "r²SCAN", "starting_structure": "a calculated one from the Materials Project"}, "ground_state": {"method": "r²SCAN", "program": "our DFT code", "energy_above_hull_meV_per_atom": 4, "magnetic_order": "none"}, "notes_on_the_results": {"notes": ["Charges from +3 to −3 were calculated, in a supercell of 104 atoms whose images lie 11.4 Å apart. There, at one mean-value k-point, away from Γ, VASP relaxed 60 defect structures with PBEsol, and then, with r²SCAN, the best at each charge that the defect held. A relaxation stops, often at its first step in the second functional, once it is predicted to gain under 4 meV more in the first or 8 meV in the second, and that gain is counted. One that runs out of steps may have up to 50 meV left. The size correction (after Kumagai and Oba) uses a static permittivity of 5.5 to 10.2 by axis. Of three sites it is on the one that is lowest at a charge of −3, by 0.77 and 1.17 eV in PBEsol. Its other charges were started only there, and on another site its levels may differ. Of the four sites that Al has, only three were calculated.", "The band edges are HSE06's, by our DFT code, 6.7 eV apart. Aligned by the mean electrostatic potential, HSE06's valence-band top lies 0.84 eV below r²SCAN's, and its conduction-band bottom 0.27 eV above r²SCAN's, whose gap is 5.61 eV with the supercell's settings. Unless it is said below, a deep level stays put while those edges move, so its depth changes by that edge's shift.", "The defect's levels aren't settled, since at a charge of −1 a run didn't finish or didn't settle, and at a charge of +1 the whole cell rearranged. Started from the same rearrangement, the perfect supercell gains nothing that matters in PBEsol, so the rearrangement is the defect's own, and reaches too far for this cell.", "The study goes on without counting those runs of the defect, so none of the numbers below is settled. As the Fermi level rises through the gap, the defect's charge goes from +2 to 0, then −1, then −2, then −3. (+2/0) lies 1.21 eV above the valence-band top and 5.52 eV below the conduction-band bottom. It takes more than one electron at once (negative U), and there the charge +1 lies 0.13 eV higher. (0/−1) lies 2.22 eV above the valence-band top and 4.50 eV below the conduction-band bottom. (−1/−2) lies 2.81 eV above the valence-band top and 3.92 eV below the conduction-band bottom. (−2/−3) lies 3.01 eV above the valence-band top and 3.71 eV below the conduction-band bottom.", "At a charge of −3, one Al atom nearby moves 1.3 Å, to lie between two empty sites, and then has 4 O at 1.71 to 1.79 Å. At a charge of −2, with one unpaired electron and 48% of the atoms' spin on one O, one Al atom nearby moves 1.4 Å, to lie between two empty sites, and then has 4 O at 1.73 to 1.77 Å. At a charge of −1, its 4 nearest O (at first 1.71 to 1.78 Å away) move by up to 0.3 Å outwards and 0.2 Å inwards, and two O have formed a bond of 1.49 Å. At a charge of 0, with one unpaired electron and 72% of the atoms' spin on one O, its 4 nearest O (at first 1.71 to 1.78 Å away) move by up to 0.3 Å outwards and 0.2 Å inwards, and two O have formed a bond of 1.50 Å. At a charge of +2, with one unpaired electron and 68% of the atoms' spin on one O, one O atom nearby moves 1.9 Å, into the empty site, and then has 2 O at 1.37 to 1.61 Å.", "Formation energy, not settled: 4.22 eV with the Fermi level in mid-gap (3.86 eV at the valence-band top and −5.87 eV at the conduction-band bottom), under the conditions of growth that favour the defect most, with a chemical potential, counted from the element at 0 K, of −6.64 eV for Al, in equilibrium with O₂ gas at 1000 K and 1 bar, solid SiO₂ from the Materials Project and solid Al₂SiO₅ from the Materials Project. Under the conditions that favour it least, it costs 5.15 eV more. Where the energy is below zero, the defect would form until it had moved the Fermi level. These energies put the crystal 4 meV per atom above its competing phases of other formulas, which is within the functional's error, so it is taken as level with them, which narrows the chemical potentials' range or fixes them.", "At a charge of −2 the defect can capture an electron from the conduction-band bottom, which frees 3.71 eV. Its luminescence isn't settled, since its levels aren't, so these numbers are only for information. The atoms then move, by 1.4 amu^½ Å in mass-weighted distance, and give 0.88 eV to phonons, so the emission peaks at 2.84 eV. Of that relaxation, 0.42 eV is the correction for the cell's size, mostly for the ions' polarisation beyond it. The motion and its forces are only those within the cell. By the forces that set off that motion, the phonons' mean energy is 81 meV, and so the Huang–Rhys factor is 11. That makes the band 0.63 eV wide at half its height in the cold, and 0.65 eV at 300 K. The two states' parabolas cross 2.3 eV up, which is the classical barrier to capture without light. Any error in HSE06's gap passes into these energies.", "At a charge of +1 and −1 at least one starting structure didn't settle, or rearranged the whole cell, and is left out. At a charge of −1 or above, the vacancy's holes can bond the anions around it in many ways. So further starting structures brought those anions together, or moved one towards the empty site. The most promising new structures, if any, were also relaxed in r²SCAN, and count where it finds them clearly lower. A still lower one isn't ruled out.", "These further numbers aren't settled. Another state at a charge of +1 isn't counted, since the whole cell rearranged. If it is counted, then by r²SCAN's own states, at +3, +2, +1, 0, −1, −2 and −3, (+2/+1) lies 0.26 eV above the valence-band top, and (+1/0) lies 2.15 eV above the valence-band top.", "Another form of this crystal is 4 meV per atom lower, so this one may be unstable to a distortion that this supercell can't hold."], "on_the_method": {"known_error": "This sort of defect wasn't checked systematically, but donors' levels deeper than 0.1 eV were 0.4 eV from measured ones on average, and anion vacancies' 0.6 eV; formation energies were 0.5 eV off for Schottky and Frenkel pairs, nearly all in halides, and a like calculation of neutral oxygen vacancies was 0.8 eV off."}}, "run_times": {"this_property": ["Our DFT code, r²SCAN single point (52 atoms, 16 k-points): 9 s on 16 vCPUs (AMD EPYC).", "Our DFT code, HSE06 single point (52 atoms, 12 k-points): 2.5 min on 32 vCPUs (AMD EPYC).", "Our DFT code, r²SCAN single point with band energies (52 atoms, 36 k-points, bands at 4 k-points): 17 s on 16 vCPUs (AMD EPYC).", "Our DFT code, r²SCAN DFPT Γ-point phonons, permittivity and Born charges with their ground state (52 atoms, 16 k-points, further k-points of its own for the field's response): 9 s on one H100 GPU.", "pydefect, finite-size charge corrections, 63 runs: 2 to 4 s each on 4 vCPUs, summing to 2.5 min.", "Its runs, timed or not, include those on the perfect crystal, and any on an element, but not those behind its hull of competing phases."]}}